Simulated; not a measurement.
{"molecule": "MoCpCl", "what": "The cross section and rate for the ionisation of chloro(cyclopentadienyl)molybdenum by electrons, with its polarisability, in the gas", "formula": "C5H5ClMo", "ligands": {"Cp": "cyclopentadienyl"}, "about": "Each species is calculated as one molecule in vacuum, in its lowest form found. Molecules are chosen to fill series, and some have never been made.", "series": ["The ions of MCpCl, in the gas", "The ions of MoClX, in the gas", "The ions of MoCpX, in the gas", "The ions of MoCpₙCl, in the gas", "The ions of MoCp₂₋ₙClₙ, in the gas", "The ions of MoCpClₙ, in the gas", "The ions of MoCpCl(CO)ₙ, in the gas"], "method": {"structure": "The lowest form found of the neutral, a triplet, from starts that the learned potential OrbMol-v2 proposed. It was relaxed in ωB97X-D3(BJ), in PySCF.", "cross_section": "The binary-encounter-Bethe (BEB) model of Kim and Rudd (Phys. Rev. A 50, 3954), a formula with no fitted constant, on the binding and kinetic energies of Hartree–Fock orbitals from PySCF 2.15.1. Those are in def2-TZVP. The level with the largest share (99%) of the orbital that ωB97X-D3(BJ)'s ion lacks is moved to ωB97M-V's vertical ionisation energy, as is any that lies above that, and the others keep Hartree–Fock's energies, which are often too deep. The rates depend strongly on those levels, so they're rougher than the peak. It's the total over all the ions that a collision gives, but leaves out excitation followed by autoionisation. Orbitals of like energies are listed together. Atoms beyond Ne have that basis uncontracted, and SBKJC core potentials, after Huo and Kim (Chem. Phys. Lett. 319, 576). Ionisation from those cores is left out.", "on_G₀W₀'s_levels": "The same sum, on ωB97X-D3(BJ)'s orbitals in that basis, with their binding energies from PySCF's G₀W₀ (density-fitted, by analytic continuation), and with no level moved. Each estimates a band of the photoelectron spectrum, without spin–orbit coupling, though beyond about 20 eV a real band often breaks up into satellites. Levels that DFT puts deeper than 40 eV only keep DFT's energies, and are marked so. A level's make-up is Löwdin's, in the free atoms' orbitals. Each spin has levels of its own, which only roughly stand for the ion's multiplets.", "dipole_and_polarisability": "ωB97M-V without its VV10 term, in PySCF, with all electrons in x2c-TZVPPall and diffuse functions. The polarisability is the electronic part alone, from the dipole in small static fields."}, "checks_against_measurements": ["On 1 measured peak cross section of a transition metal's compound, BEB on Hartree–Fock's levels is off by 0.30 Å² (2.0%), but that is too few to judge. BEB on G₀W₀'s levels is off by 9.7%.", "The rates, and the cross sections away from the peak, aren't checked.", "On 23 measured first photoelectron bands of transition metals' compounds (mostly closed shells), G₀W₀ is off by a mean of 0.25 eV (2.6%) and at most 0.7 eV, which passes the limit of 5% that was set beforehand. Their deeper levels aren't checked.", "On 16 measured polarisabilities (of hydrides, halides, three metallocenes and OsO4), ωB97M-V is off by a mean of 0.31 Å³ (3.6%), which passes the limit of 6% that was set beforehand, as do its trends. It had no case like this one, so this counts as unchecked."], "vertical_ionisation_energy_eV": {"ωB97M-V": 6.81, "PBE0-D3(BJ)": 6.67, "r²SCAN-D4": 6.65, "B2GP-PLYP-D3(BJ)": 6.78, "CCSD(T)": 6.81}, "Hartree–Fock_orbitals_[binding_eV,kinetic_eV,electrons]": [[7.6, 46.5, 1, "moved to the ionisation energy"], [9.0, 41.8, 1], [9.1, 48.4, 1], [9.8, 50.9, 1], [10.3, 31.9, 4], [11.9, 23.1, 4], [12.7, 26.7, 1], [13.1, 30.1, 1], [15.0, 36.6, 4], [15.1, 27.4, 2], [15.9, 33.8, 4], [20.0, 26.4, 2], [20.9, 35.8, 4], [26.9, 41.5, 4], [28.0, 15.8, 2], [32.5, 39.3, 2], [48.4, 49.8, 3], [51.7, 49.3, 3], [80.0, 32.9, 1], [82.5, 32.5, 1], [306.3, 435.9, 10]], "BEB_cross_section_Å²": {"8 eV": 0.152, "10 eV": 0.542, "12 eV": 1.59, "15 eV": 3.86, "20 eV": 7.92, "30 eV": 13.5, "50 eV": 18.0, "70 eV": 18.9, "100 eV": 18.3, "200 eV": 14.4, "500 eV": 8.44, "1000 eV": 5.11}, "its_peak": {"eV": 72, "Å²": 18.9}, "BEB_rate_coefficient_for_Maxwellian_electrons_m³_per_s": {"kT = 2 eV": {"value": 9.4e-16, "with_the_methods'_highest_and_lowest_ionisation_energies": [9.4e-16, 9.8e-16]}, "kT = 3 eV": {"value": 5.8e-15, "with_the_methods'_highest_and_lowest_ionisation_energies": [5.8e-15, 5.9e-15]}, "kT = 5 eV": {"value": 3.1e-14, "with_the_methods'_highest_and_lowest_ionisation_energies": [3.1e-14, 3.1e-14]}, "kT = 10 eV": {"value": 1.4e-13, "with_the_methods'_highest_and_lowest_ionisation_energies": [1.4e-13, 1.4e-13]}}, "on_G₀W₀'s_levels": {"G₀W₀_levels_[binding_eV,kinetic_eV,electrons,make-up]": [[6.6, 46.1, 1, "84% Mo 4d"], [7.4, 47.5, 1, "87% Mo 4d"], [7.5, 40.9, 1, "62% Mo 4d, 20% Mo 5s"], [7.7, 50.0, 1, "91% Mo 4d"], [10.0, 32.2, 4, "68% C 2p, 21% Cl 3p"], [11.3, 25.6, 4, "73% Cl 3p"], [11.9, 28.3, 2, "75% Cl 3p"], [13.7, 37.1, 4, "77% C 2p"], [13.9, 29.2, 2, "78% C 2p"], [14.5, 33.8, 4, "69% C 2p, 23% H 1s"], [18.2, 26.8, 2, "54% C 2p, 29% H 1s"], [18.6, 36.7, 4, "48% C 2p, 26% C 2s"], [23.2, 42.4, 4, "54% C 2s, 28% C 2p"], [23.6, 15.9, 2, "91% Cl 3s"], [27.5, 39.9, 2, "60% C 2s, 23% C 2p"], [43.7, 50.4, 2, "99% Mo 4p", "DFT's"], [45.1, 49.5, 3, "98% Mo 4p", "DFT's"], [46.2, 49.1, 1, "96% Mo 4p", "DFT's"], [71.9, 33.0, 2, "96% Mo 4s", "DFT's"], [280.3, 435.4, 10, "99% C 1s", "DFT's"]], "BEB_cross_section_Å²": {"8 eV": 0.339, "10 eV": 1.24, "12 eV": 2.69, "15 eV": 5.58, "20 eV": 10.3, "30 eV": 16.6, "50 eV": 21.3, "70 eV": 22.0, "100 eV": 21.1, "200 eV": 16.4, "500 eV": 9.52, "1000 eV": 5.74}, "its_peak": {"eV": 68, "Å²": 22.0}, "BEB_rate_coefficient_for_Maxwellian_electrons_m³_per_s": {"kT = 2 eV": 1.6e-15, "kT = 3 eV": 8.8e-15, "kT = 5 eV": 4.3e-14, "kT = 10 eV": 1.8e-13}, "agreement": "Its first level, at 6.55 eV, is 4% below ωB97M-V's vertical ionisation energy. Its peak is 17% above that on Hartree–Fock's levels, and its rate at kT = 3 eV is 53% above theirs."}, "in_ωB97M-V": {"dipole_moment_D": 3.39, "mean_polarisability_Å³": 15.3}, "atoms_in_ωB97X-D3(BJ)_Å": "Mo 0.000 0.000 0.000; C 1.146 -1.521 -1.290; C 1.760 -0.252 -1.380; C 0.799 0.678 -1.895; C -0.430 -0.050 -2.117; C -0.194 -1.412 -1.730; H 1.600 -2.409 -0.875; H 2.773 -0.021 -1.086; H 0.982 1.714 -2.137; H -1.334 0.338 -2.560; H -0.915 -2.215 -1.756; Cl -0.864 0.815 1.964", "run_times": ["ωB97X-D3(BJ) relaxations of a neutral species, with its vibrations, and its single points in four functionals and with spin–orbit coupling, and its ions at that structure, its Hartree–Fock orbitals and its dipole in small fields, in PySCF (12 atoms): 2,720 s on 8 vCPUs (AMD EPYC).", "ωB97X-D3(BJ) single points of a neutral and its cation, with the neutral's Hartree–Fock orbitals and G0W0 levels, in PySCF (12 atoms): 161 s on 8 vCPUs (Intel Xeon)."]}